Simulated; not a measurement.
{"formula": "Ti2Ni2In", "space_group": "P4/mbm", "property": "optical response and colour of a metal", "method": {"name": "r²SCAN", "program": "dft", "known_error": "In our tests on 21 metals, its reflectance near 633 nm missed the measured one by 4 percentage points in the median, but by 19 to 28 in copper, TiN and AuAl₂, and in an earlier test by 38 in VN."}, "notes": ["The spectrum is that of independent particles, without local fields or spin–orbit coupling. The free electrons' damping isn't calculated, but taken as 0.1 eV. The transitions between bands are smeared by 0.1 eV, and their lifetimes, which would smooth peaks and dips, are left out.", "A reflectance is a flat surface's at normal incidence, and the colour is that of its mirror reflection in daylight. They and ε are means over polarisations. The film is free-standing and has that mean ε, and the sunlight is AM1.5G. The sphere is far smaller than the wavelength, and a value for a range is a mean over photon energy.", "The lowest plasmon is taken as the first energy at which ε₁ rises through zero with an ε₂ under 2, or under 5 if that zero is sharp. The strongest peak of energy loss can lie far higher. Over 8 eV ε₁ often grazes zero, so the plasmon can be many eV wide, and another zero could have counted. Its energy hasn't been tested against measurement."], "structure": {"cell": {"a": 6.933, "c": 3.065}, "sites": [["Ti", "4g", 0.164, 0.664, 0], ["Ni", "4h", 0.3738, 0.8738, 0.5], ["In", "2b", 0, 0, 0.5]], "relaxed_in": "r²SCAN", "starting_structure": "a calculated one from the Alexandria database"}, "values": {"unscreened_plasma_energy_of_free_electrons_eV": 3.54, "least_unscreened_plasma_energy_over_polarisations_eV": 2.1, "polarisation_of_plasmon_and_onset": "along c", "lowest_plasmon_eV": 14.4, "interband_onset_eV": null, "reflectance_percent": {"450 nm": 57, "550 nm": 56, "633 nm": 60, "650 nm": 60}, "permittivity_at_633_nm": {"ε1": -2.5, "ε2": 29}, "interband_ε2": {"0.5 eV": 32, "0.75 eV": 38, "1 eV": 37, "1.25 eV": 35, "1.5 eV": 26, "2 eV": 27, "3 eV": 14, "5 eV": 8.6}, "plasmonic_quality_−ε1/ε2_at_633_nm": 0.09, "colour_CIELAB": {"L*": 80, "a*": 1, "b*": 1, "C*": 1}, "sunlight_absorbed_by_an_opaque_piece_percent": 41, "daylight_through_a_10_nm_film_percent": 18, "width_of_hyperbolic_range_eV": 0.14, "absorption_of_a_small_sphere_in_water_um2_per_um3": {"400 to 700 nm": 13, "700 to 1350 nm": 4.2}, "mean_interband_ε2_from_800_to_2500_nm": 34}, "ground_state": {"method": "r²SCAN", "program": "dft", "energy_above_hull_meV_per_atom": 0, "magnetic_order": "none"}, "notes_on_the_results": {"notes": ["The free electrons' plasma energy is 3.54 eV (2.1 across c and 5.4 along c). The plasmon is given for light polarised along c, where the crystal conducts best. That polarisation's ε₁ first rises through zero at 1.58 eV, but with an ε₂ of 16 that is too damped to count as a plasmon. The lowest zero that is sharp, or has little loss, is the plasmon at 14.40 eV.", "Up to 8 eV, the mean ε₂ of the transitions between bands has local peaks of 41 at 0.7 eV and 35 at 1.8 eV. For light polarised along c, the ε₂ of the transitions between bands is already over 1 at 0.3 eV, the lowest energy that is looked at, so no onset is given. A clear window, in which it stays under 1 just above the plasmon, is looked for only where the plasmon lies under 5 eV.", "At 633 nm, by axis, ε is −6.5 + 35i across c and 5.3 + 18i along c. Depending on the polarisation, it reflects 65% across c and 48% along c, a contrast of 17 points.", "The absorption of a small sphere of it in water has no strong, clear peak between 0.5 and 5 eV, but rises to 60 μm² per μm³ by 5 eV. The sphere's plasmon needs ε₁ near −3.5 and a small ε₂.", "From 0.45 eV to 0.59 eV the crystal is hyperbolic: ε₁ is negative for one polarisation and positive for another, and in both larger in size than ε₂. The loss matters least at 0.52 eV, where ε is 39 + 33i across c and −79 + 57i along c. Its lower end is set by the positive ε₁, and just beyond it ε is 30 + 30i across c. Its upper end is set by the positive ε₁, and just beyond it ε is 41 + 41i across c."]}, "run_times": {"this_property": ["r²SCAN single point with independent-particle optics (10 atoms, 400 k-points, 200-point k-mesh for the optics, 162 bands, k·p interpolation between the k-points): 2.1 min on 4 vCPUs (AMD EPYC)."]}}